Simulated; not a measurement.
{"formula": "HgIn2S4", "space_group": "Fd-3m", "property": "relaxed structure and ground state", "method": {"name": "r²SCAN", "program": "VASP 6.6.1", "in_general": "The crystal is relaxed with density functional theory in VASP, a plane-wave PAW code, using r²SCAN, a meta-GGA functional, with spin. DFT starts from a learned potential's guess (PET-MAD or PET-OMat) where that lies near the starting structure, and from the starting structure too where the guess goes far. A few collinear magnetic orders are tried wherever a moment survives, and the relaxation keeps the starting symmetry unless such an order lowers it. All this is at 0 K, for perfectly ordered crystals, without zero-point energy, spin–orbit coupling, a Hubbard U or long-range dispersion forces. VASP gives the energies, forces and stresses, and our own optimiser moves the atoms and the cell, with the stress corrected for the finite cutoff."}, "structure": {"origin_choice": 2, "cell": {"a": 10.94}, "sites": [["Hg", "8a", 0.125, 0.125, 0.125], ["In", "16d", 0.5, 0.5, 0.5], ["S", "32e", 0.2601, 0.2601, 0.2601]], "relaxed_in": "r²SCAN", "starting_structure": "a measured one from the Crystallography Open Database", "before_relaxation": {"space_group": "Fd-3m", "origin_choice": 2, "cell": {"a": 10.812}, "sites": [["Hg", "8a", 0.125, 0.125, 0.125], ["In", "16d", 0.5, 0.5, 0.5], ["S", "32e", 0.263, 0.263, 0.263]]}}, "values": {"volume_Å3_per_atom": 23.38, "density_g_per_cm3": 5.67, "formation_energy_eV_per_atom": -0.646, "cohesive_energy_eV_per_atom": 3.07, "band_gap_eV": 0.93, "least_direct_gap_eV": 1.19, "magnetic_order": "none"}, "measured": ["Measured at an unlisted temperature: a = 10.812 Å (Hahn and Klingler, Zeitschrift für anorganische und allgemeine Chemie, 1950; COD 9012324). The relaxed volume is 3.6% larger. In the measured cell, the relaxed fractional coordinates put every atom within 0.06 Å of its measured place."], "notes_on_the_results": {"notes": ["Relaxed HgIn₂S₄: space group Fd-3m, 14 atoms in the primitive cell, 23.38 Å³ per atom, 5.67 g/cm³", "Neighbours: Hg has 4 S at 2.56 Å [HgS₄ tetrahedron]. In has 6 S at 2.63 Å [InS₆ octahedron, angles 85 to 95°]. S has 1 Hg at 2.56 Å and 3 In at 2.63 Å. The shortest In–In distance is 3.87 Å.", "Formation energy: −0.646 eV per atom, from solid Hg (space group R-3m), tetragonal In (space group I4/mmm) and orthorhombic S₈ (space group Fddd).", "Magnetism: no moments survive from a start with parallel spins.", "Band gap (r²SCAN): 0.93 eV, indirect, from a point near k = (0.56, 0.56, 0) to Γ. The least direct gap is 1.19 eV, at Γ. Here k is in the reciprocal axes of the conventional cell."]}, "run_times": {"this_calculation": ["VASP, r²SCAN single point, 2 runs (14 atoms): 3.2 min (16 k-points, spin-polarised, light settings) and 4.0 min (4×4×4 k-mesh) on 4 vCPUs (AMD EPYC).", "The learned potential PET-OMat, finite-difference Hessian to precondition DFT's relaxation (14 atoms): 10 s on 4 vCPUs (AMD EPYC).", "VASP, r²SCAN relaxation (14 atoms, 3×3×3 k-mesh, 3 steps): 7.5 min on 4 vCPUs (AMD EPYC).", "VASP, r²SCAN single point with band energies (14 atoms, 4×4×4 k-mesh, bands at 42 k-points): 18 min on 4 vCPUs (AMD EPYC).", "Together these used 2.2 vCPU-hours."]}}